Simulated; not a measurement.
{"formula": "PrRu4Sb12", "space_group": "Im-3", "property": "Bader charges", "method": {"name": "r²SCAN, with Bader's analysis of the density", "program": "our DFT code", "known_error": "In our tests on ten compounds of lanthanides with 4f in the core, our DFT code's charge on the lanthanide was 0.03 to 0.08 e higher than VASP's, and no other element's differed by more."}, "notes": ["A Bader charge is not an oxidation state: in a salt it's usually smaller, and in an alloy it also counts how the atoms share the space.", "Our own script averages the atoms' charges, and gives any maximum of the density on a bond between two like atoms of a non-metal or metalloid to those atoms.", "Electrons between the atoms, as in an electride, count as an atom's unless the density has a maximum there.", "The values leave out spin–orbit coupling.", "The remaining notes are on the crystal's structure and ground state.", "Pr is calculated as trivalent, with its 4f electrons held in the core, so their moment and levels are left out. Its PAW file is pslibrary's, regenerated with an added f projector that was set by agreement with VASP.", "The ground state's values with spin–orbit coupling are our DFT code's without it, plus the changes that VASP finds in r²SCAN, since our DFT code can't add it with our PAW files that hold 4f electrons in the core."], "values": {"mean_charges_e": {"Pr": 1.62, "Ru": -0.54, "Sb": 0.04}, "mean_basin_volumes_Å3": {"Pr": 22.8, "Ru": 19.4, "Sb": 25.5}}, "structure": {"cell": {"a": 9.334}, "sites": [["Pr", "2a", 0, 0, 0], ["Ru", "8c", 0.25, 0.25, 0.25], ["Sb", "24g", 0, 0.1579, 0.341]], "relaxed_in": "r²SCAN", "starting_structure": "a calculated one from the Open Quantum Materials Database"}, "ground_state": {"method": "r²SCAN", "program": "our DFT code", "energy_above_hull_meV_per_atom": 0, "magnetic_order_without_4f_moments": "none"}, "run_times": {"this_property": ["Our DFT code, r²SCAN single point with Bader charges (17 atoms, 6×6×6 k-mesh): 50 s on 4 vCPUs (AMD EPYC)."]}}